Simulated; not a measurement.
{"formula": "LaZrF7", "space_group": "P2_1", "property": "large polarons", "method": {"name": "r²SCAN, by Fröhlich's model and Feynman's solution of it, from the band masses, the Born charges and the vibrations at Γ", "program": "dft", "known_error": "In our tests on six simple semiconductors and halides, the electrons' coupling lay within 20% of the value that follows from measurements in five (listed by Devreese, arXiv:cond-mat/0004497) and was half of it in CuCl (whose measured phonon we took from memory), and holes, edges of d or f bands and compounds of Pb, Bi or Po weren't tested."}, "notes": ["Masses are in electron masses, at the polar phonons' energy from each band edge, and α is the Fröhlich coupling. The model leaves out short-range forces, which can trap a carrier whatever its α.", "Here k is in the reciprocal vectors of the cell that is given.", "The remaining notes are on the crystal's structure and ground state.", "The gap of a halide in r²SCAN is typically 25 to 35% too narrow, by our tests."], "caution": "Some of these results are doubtful; see the notes after them.", "values": {"electron_frohlich_coupling": null, "electron_polaron_binding_meV": null, "electron_polaron_mass_m_e": null, "hole_frohlich_coupling": 24.9, "hole_polaron_binding_meV": null, "hole_polaron_mass_m_e": null, "mean_longitudinal_polar_phonon_meV": 51}, "structure": {"cell": {"a": 6.36, "b": 5.91, "c": 8.548, "beta": 102.51}, "sites": [["La", "2a", 0.1581, 0, 0.1877], ["Zr", "2a", 0.3103, 0.0101, 0.7234], ["F", "2a", 0.0711, 0.7832, 0.7127], ["F", "2a", 0.0617, 0.6778, 0.0288], ["F", "2a", 0.1028, 0.2722, 0.7074], ["F", "2a", 0.2636, 1.0009, 0.4834], ["F", "2a", 0.3536, 0.019, 0.9637], ["F", "2a", 0.4579, 0.7449, 0.2696], ["F", "2a", 0.4552, 0.2734, 0.2564]], "relaxed_in": "r²SCAN", "starting_structure": "a calculated one from the Materials Project"}, "ground_state": {"method": "r²SCAN", "program": "dft", "energy_above_hull_meV_per_atom": 33, "magnetic_order": "none"}, "notes_on_the_results": {"notes": ["ε∞ is 2.21 and ε₀ is 8.09, and 1/ε∞ − 1/ε₀, as a mean over directions, is 0.328. The longitudinal polar modes that screen most lie between 25 and 76 meV. One mean stands for them only roughly.", "Electrons, at Γ: their bands are flat in some direction, so they have no mass, and the model doesn't apply.", "Holes, at the zone-boundary point k = (0.5, 0, 0): the conductivity mass is 12, and α uses ⟨√m⟩² = 20. Summed over the polar modes, α is 24.91, and with a mean phonon of 51 meV the length √(ħ/2mω) is 1.9 Å. The polaron is bound by 3500 meV, and its mass is 320000. With the band's anisotropy, the coupling is taken to add to the polaron's mass as α = 34.04 would in a round band. By direction and band, the masses run from about 5.5 to 150 or more, so one mass stands for them only roughly. The polaron's binding and mass count as no value, since so strongly coupled a carrier may well trap itself and hop, which a large polaron's model doesn't describe. At Γ the valence bands are within 0.02 eV of this edge, which a parabola with that conductivity mass wouldn't be, so the holes' values are rough."]}, "run_times": {"this_property": ["r²SCAN DFPT Γ-point phonons, permittivity and Born charges with their ground state (18 atoms, 36 k-points, further k-points of its own for the field's response): 41 s on 16 vCPUs (AMD EPYC).", "r²SCAN single point with band energies, 2 runs (18 atoms, 36 k-points, bands at 105 k-points): 11 to 13 s each on 16 vCPUs (AMD EPYC).", "r²SCAN single point with band energies (18 atoms, 36 k-points, bands at 10 k-points): 9 s on 4 vCPUs (AMD EPYC).", "Together these used 18 vCPU-minutes."]}}